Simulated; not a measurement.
{"formula": "HoCo12B6", "space_group": "R-3m", "property": "magnetic moments under pressure", "method": {"name": "r²SCAN, from cells of slightly less and more volume with the shape and atoms relaxed, at 0 K", "program": "our DFT code", "known_error": "In our tests of r²SCAN on three strongly magnetic metals, the net moment's fall with pressure was within 12% of the measured one in two of them, but three times too small in YFe₂, and in 29 crystals whose d ln m/d ln V was 1 or more, another meta-GGA found no magnetic order in half, and typically differed by a factor of two in the rest; none of those tests used our PAW files with 4f in the core."}, "notes": ["The remaining notes are on the crystal's structure and ground state.", "Ho is calculated as trivalent, with its 4f electrons held in the core, so their moment and levels are left out. Its PAW file is pslibrary's, regenerated with an added f projector that was set by agreement with VASP.", "r²SCAN puts the magnetic metals Cr, Fe and Co too low in energy beside many of their compounds, so one that has been made can seem unstable, most of all where that element is among its competing phases.", "r²SCAN can give a metal moments that are too large, or that the real one lacks, and can choose the wrong order."], "values": {"log_moment_slope_with_log_volume": 1.71, "hydrostatic_bulk_modulus_GPa": 221}, "structure": {"cell": {"a": 9.332, "c": 7.346}, "sites": [["Ho", "3a", 0, 0, 0], ["Co", "18g", 0.3676, 0, 0.5], ["Co", "18h", 0.0905, 0.9095, 0.3664], ["B", "18h", 0.1495, 0.8505, 0.6193]], "relaxed_in": "r²SCAN", "starting_structure": "a calculated one from the Materials Project"}, "ground_state": {"method": "r²SCAN", "program": "our DFT code", "energy_above_hull_meV_per_atom": 26, "magnetic_order_without_4f_moments": "ferromagnetic"}, "notes_on_the_results": {"notes": ["With 2% less and more volume (steps of 0.02 in ln V), and the shape and atoms relaxed, in the same magnetic order, the pressure changes by +4.64 and −4.21 GPa, which is a bulk modulus of 221 GPa. Each 1% of volume changes a by 0.33% and c by 0.33%.", "The integral of the spin density's size, which is 0.66 μB per atom, changes by −3.36% when squeezed and by +3.47% when stretched, so d ln m/d ln V is 1.71. The net moment changes by −0.321 and +0.340 μB per formula unit."]}, "run_times": {"this_property": ["Our DFT code, r²SCAN relaxation in a fixed cell, 5 runs (19 atoms, 540 k-points, spin-polarised): from 35 s (2 steps) to 76 s (4 steps) on 16 vCPUs (AMD EPYC), summing to 4.5 min."]}}